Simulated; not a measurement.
{"formula": "InAl3As4", "space_group": "P-43m", "property": "a dopant's or impurity's charge states, levels and formation energy", "of": {"defect": "Te on As's site"}, "series": ["Guests on As's site in InAl3As4 (P-43m)", "Te on As's site in different crystals"], "results": {"r²SCAN": {"method": {"name": "r²SCAN supercell at one k-point, searched from several starting structures in PBEsol, corrected for its size, and set against HSE06's band edges, with the energies of the states that are stable or nearly so from a larger supercell of 96 atoms", "program": "VASP 6.6.1 for the supercells and the alignment of the band edges, and our DFT code for the host's permittivities, gap in HSE06 and competing phases, with our own scripts for the search, the relaxations and the size correction", "known_error": "As it's run here, 16 levels of single donors were 0.12 eV from measured ones on average, or 39% of their mean depth. It gave no value for 4 more, which may be the harder ones. The tests of the method as it's run here weren't blind: the calculation, and our rules for which values count, were refined after results on those cases had been seen, though nothing was fitted to them. With earlier builds and no larger supercell, a blind test missed our pass mark on 20 donors, whose depths were 0.15 eV from measured ones on average (75% of the mean depth). Formation energies were checked only for 8 interstitial 3d metals in Si, and were 0.43 eV (16%) from measured ones on average, and mostly too low.", "formation_energies": "They are VASP's, all lowered by 0.01 eV, which is our DFT code's difference from it on single points at a charge of +1, each with its own elements. That is because VASP's PAW files here are lighter."}, "values": {"host_band_gap_in_HSE06_eV": 2.15, "stable_charges": [1, 0], "transition_levels": [{"charges": "+1/0", "rests_on": "a hydrogen-like model with r²SCAN's band mass", "above_valence_band_eV": 2.1, "below_conduction_band_eV": 0.05, "kind": "shallow donor"}], "formation_energy_with_fermi_level_at_valence_band_top_eV": {"+1": -0.45, "0": 1.65, "-1": 3.84}, "formation_energy_with_fermi_level_in_mid_gap_eV": 0.63, "growth_for_these_energies": {"favours_the_defect": "most", "chemical_potentials_from_elements_at_0_K_eV": {"Te": -0.38, "As": -0.2}, "in_equilibrium_with": ["the phases into which the crystal would decompose, in its place", "solid InAs from the Materials Project", "solid InTe (structure by analogy)"]}}, "bader_charges": {"method": "Bader's partition of r²SCAN's density in our DFT code, on VASP's structures and spins, in units of e. They are usually much smaller than formal charges.", "by_the_cell's_charge": {"+1": {"guest": -1.27, "atom_that_it_replaces": -1.78, "nearest_neighbours": [{"element": "In", "count": 1, "mean_charge": 0.83, "in_the_perfect_crystal": 0.83}, {"element": "Al", "count": 3, "mean_charge": 2.08, "in_the_perfect_crystal": 2.09}]}}}, "second_code": {"method": "Our DFT code repeated the stable states in r²SCAN as single points on VASP's structures and spins, with its own PAW files and its own energies of the elements. It then searched each for a lower electronic state, with the spin free and the atoms held. The structures, the band edges, any change in a larger supercell and any hydrogen-like estimate are taken from the first calculation, so those aren't checked.", "formation_energy_from_the_elements_in_mid_gap": {"VASP_eV": 0.46, "dft_eV": 0.45, "difference_as_percent": -2.6}, "search_by_charge": {"+1": "It found no state more than 0.05 eV lower."}}}, "HSE06": {"method": {"name": "HSE06 supercell at one k-point, with the atoms relaxed from where r²SCAN left them after a search in PBEsol, and corrected for its size, with r²SCAN's changes of energy in a larger supercell of 96 atoms", "program": "Our DFT code, after the semilocal runs in VASP 6.6.1, with our own scripts for the search, the relaxations and the size correction", "known_error": "As it's run here, 19 levels of single donors were 0.10 eV from measured ones on average, or 32% of their mean depth. It gave no value for 1 more, which may be the harder ones. The tests of the method as it's run here weren't blind: the calculation, and our rules for which values count, were refined after results on those cases had been seen, though nothing was fitted to them. With an earlier build of VASP, no larger supercell and the atoms held, a blind test missed our pass mark on 20 donors, whose depths were 0.13 eV from measured ones on average (59% of the mean depth)."}, "values": {"host_band_gap_eV": 2.15, "stable_charges": [1, 0], "transition_levels": [{"charges": "+1/0", "rests_on": "a hydrogen-like model with r²SCAN's band mass", "above_valence_band_eV": 2.1, "below_conduction_band_eV": 0.06, "kind": "shallow donor"}]}}, "DD-RSH-CAM": {"method": {"name": "DD-RSH-CAM supercell at one k-point, with the atoms relaxed from where r²SCAN left them after a search in PBEsol, and corrected for its size, with r²SCAN's changes of energy in a larger supercell of 96 atoms", "program": "Our DFT code, after the semilocal runs in VASP 6.6.1, with our own scripts for the search, the relaxations and the size correction", "known_error": "As it's run here, 20 levels of single donors were 0.15 eV from measured ones on average, or 50% of their mean depth, and mostly too deep. The tests of the method as it's run here weren't blind: the calculation, and our rules for which values count, were refined after results on those cases had been seen, though nothing was fitted to them. With an earlier build of VASP, no larger supercell and the atoms held, a blind test missed our pass mark on 17 donors, whose depths were 0.19 eV from measured ones on average (79% of the mean depth)."}, "values": {"host_band_gap_eV": 2.26, "stable_charges": [1, -1], "further_charges_may_be_stable": true, "transition_levels": [{"charges": "+1/-1", "above_valence_band_eV": 2.2, "below_conduction_band_eV": 0.06}]}}}, "agreement": "The functionals r²SCAN, HSE06 and DD-RSH-CAM agree that this defect can turn positive (a donor level), but not on whether it can also turn negative (an acceptor level): in r²SCAN and HSE06 it is stable at a charge of +1 and 0; in DD-RSH-CAM at +1 and −1. A level counts here however deep it is, and needn't dope the crystal. Further charges may be stable in DD-RSH-CAM. The one level that can be compared is (+1/0): r²SCAN and HSE06 make it shallow by the same hydrogen-like model, and differ by under 1% of the gap. These results aren't independent: the hybrids start from r²SCAN's structures and spins, or from each other's, and try no other charge, and r²SCAN takes HSE06's band edges.", "formation_energy_from_the_elements_in_mid_gap": {"about": "The guest comes from its element at 0 K, and any atom that it replaces returns to its own, so no compound limits their chemical potentials. The Fermi level is in the middle of HSE06's gap, and each method has its own lowest charge there. The elements have r²SCAN's structures and magnetic orders in each method, but for weak moments and moves worth under 0.05 eV, and any change that r²SCAN found in a larger supercell is added in each. Unless it's noted otherwise, the r²SCAN and rev-vdW-DF2 values are VASP's, shifted by our DFT code's difference from it on single points in r²SCAN. The HSE06 value comes from the same code and supercells as its levels, with no dispersion forces. The rev-vdW-DF2 value comes from single points in VASP on r²SCAN's structures and spins, at each charge within 0.5 eV of the lowest in r²SCAN. HSE06's and rev-vdW-DF2's formation energies haven't been checked against measurements.", "r²SCAN": {"program": "VASP, shifted towards our DFT code", "charge": 1, "energy_eV": 0.45}, "HSE06": {"program": "our DFT code", "charge": 1, "energy_eV": 0.38, "by_charge_with_fermi_level_at_valence_band_top_eV": {"+1": -0.7}}, "rev-vdW-DF2": {"program": "VASP, shifted towards our DFT code", "charge": 1, "energy_eV": 0.54}, "agreement": {"on_the_sign": "they agree", "spread_eV": 0.16, "spread_as_percent_of_the_mean_size": 35}}, "explaining_quantities": {"about": "These are for the first supercell, and the charges that came out stable, except those whose energy is only an estimate. Each functional relaxes from the last one's structure, and stops once it's predicted to gain under 8 meV more (16 in r²SCAN, after its first step), so distances may be a few hundredths of an Å off its own minimum, or still the last one's. One k-point can split bonds that should be equal, by as much as 6% for a soft centre in a narrow gap, and so a splitting of that size doesn't show a real distortion. A guest's move off its site may be false too. Orbitals are Kohn–Sham ones at the supercell's one k-point, which misses the band edges, and count from that functional's own valence-band top with no correction for the cell's charge, so they aren't transition levels. The nearest atoms needn't all be bonded.", "host_band_edges_on_r²SCAN's_structure_with_the_mean_potentials_aligned": {"r²SCAN": {"valence_band_top_eV": 0.0, "conduction_band_bottom_eV": 1.87}, "HSE06": {"valence_band_top_eV": -0.21, "conduction_band_bottom_eV": 1.94}}, "host_static_permittivity_in_r²SCAN_principal_values": [11.2, 11.2, 11.2], "r²SCAN": {"moments_and_shares": "within VASP's atomic spheres", "nearest_atoms_of_the_replaced_atom_Å": {"Al": [2.47, 2.47, 2.47], "In": [2.61]}, "by_charge": {"+1": {"no_atom_moved_in_this_functional": true, "nearest_atoms_Å": {"Al": [2.69, 2.7, 2.7], "In": [2.84]}, "guest_off_its_site_Å": 0.03, "largest_move_of_a_host_atom_Å": 0.26, "the_cell's_moment_μB": 0, "highest_filled_orbital": {"eV": -0.53, "percent_on_the_guest": 2}, "lowest_empty_orbital": {"eV": 2.13, "percent_on_the_guest": 3}}}}, "HSE06": {"moments_and_shares": "Hirshfeld's and Voronoi's, in our DFT code", "nearest_atoms_of_the_replaced_atom_Å": {"Al": [2.47, 2.47, 2.47], "In": [2.6]}, "by_charge": {"+1": {"nearest_atoms_Å": {"Al": [2.69, 2.69, 2.69], "In": [2.84]}, "guest_off_its_site_Å": 0.02, "largest_move_of_a_host_atom_Å": 0.26, "the_cell's_moment_μB": 0, "highest_filled_orbital": {"eV": -0.57, "percent_on_the_guest": 2}, "lowest_empty_orbital": {"eV": 2.44, "percent_on_the_guest": 2}}}}, "DD-RSH-CAM": {"moments_and_shares": "Hirshfeld's and Voronoi's, in our DFT code", "nearest_atoms_of_the_replaced_atom_Å": {"Al": [2.47, 2.47, 2.47], "In": [2.61]}, "by_charge": {"+1": {"no_atom_moved_in_this_functional": true, "nearest_atoms_Å": {"Al": [2.69, 2.7, 2.7], "In": [2.84]}, "guest_off_its_site_Å": 0.03, "largest_move_of_a_host_atom_Å": 0.26, "the_cell's_moment_μB": 0, "highest_filled_orbital": {"eV": -0.57, "percent_on_the_guest": 2}, "lowest_empty_orbital": {"eV": 2.53, "percent_on_the_guest": 2}}, "-1": {"nearest_atoms_Å": {"Al": [2.66, 2.67, 2.67], "In": [3.6]}, "guest_off_its_site_Å": 0.33, "largest_move_of_a_host_atom_Å": 1.32, "the_cell's_moment_μB": 0, "highest_filled_orbital": {"eV": 1.44, "percent_on_the_guest": 1}, "lowest_empty_orbital": {"eV": 2.62, "percent_on_the_guest": 2}}}}}, "structure": {"host": {"relaxed_in": "r²SCAN", "relaxed_by": "our DFT code", "cell": {"a": 5.781}, "sites": [["In", "1a", 0, 0, 0], ["Al", "3c", 0, 0.5, 0.5], ["As", "4e", 0.2605, 0.2605, 0.2605]], "starting_structure": "an ordered model of a disordered alloy, made by putting other elements into a structure from the Materials Project or the Crystallography Open Database and relaxing it with the learned potential PET-OMat"}, "defect_in_r²SCAN": {"supercell_vectors_Å": [[-5.781, -5.781, 5.781], [-5.781, 5.781, 5.781], [-5.781, 0.0, -11.561]], "the_16_nearest_atoms_from_the_guest_by_charge_Å": {"+1": [["Al", -1.61, 1.52, 1.53], ["Al", 1.53, 1.52, -1.61], ["Al", 1.53, -1.61, 1.53], ["In", -1.63, -1.64, -1.64], ["As", 0.04, 2.8, 2.81], ["As", 2.81, 2.8, 0.04], ["As", 2.82, 0.03, 2.81], ["As", 0.01, 2.81, -3.01], ["As", -3.02, 2.81, 0.01], ["As", -3.02, 0.0, 2.82], ["As", 2.83, 0.0, -3.01], ["As", 0.02, -3.02, 2.83], ["As", 2.83, -3.02, 0.01], ["As", -3.02, 0.04, -3.02], ["As", 0.05, -3.03, -3.02], ["As", -3.02, -3.03, 0.05]]}}}, "notes": {"on all the methods": ["Charges from +1 to −1 were calculated, in a supercell of 48 atoms whose images lie 10.0 Å apart. There, at one mean-value k-point, away from Γ, VASP relaxed 30 defect structures with PBEsol, and then, with r²SCAN, the best at each charge that the defect held. A relaxation stops, often at its first step in the second functional, once it is predicted to gain under 4 meV more in the first or 8 meV in the second (16 after its first step), and that gain is counted. One that runs out of steps may have up to 50 meV left. The size correction (after Kumagai and Oba) uses a static permittivity of 11.2. Of the structures in PBEsol, 16 began from random distortions, at charges of +1 and −1, and seven of these came to no usable end. Where PBEsol left other forms near the best there, the lowest few were relaxed in r²SCAN too. Last, one in PBEsol began from the best structure of a nearby charge. That stage found no clearly lower state that is counted.", "Only the nearest neighbours are listed, so longer bonds may be left out.", "Every value leaves out spin–orbit coupling, which in r²SCAN narrows the host's gap by 0.10 eV (5%).", "The host was relaxed with its symmetry kept. On a coarser k-mesh that both codes took, VASP's gap with the supercell's PAW files differs from our DFT code's in HSE06 by +0.001 eV (+0.0%), and in DD-RSH-CAM by +0.015 eV (+0.7%).", "DD-RSH-CAM's share of exact exchange comes from the electronic permittivity in r²SCAN, and wasn't made self-consistent. Fitted to the screening in the random-phase approximation on r²SCAN's bands, its inverse range is 1.19 Å⁻¹.", "The search can still miss a lower structure. In 91 settled defects of a random sample, twelve further random starting structures at each charge that they held lowered the least energy at some Fermi level by over 0.1 eV in 11, in r²SCAN's first supercell. The median of those falls was 0.4 eV (17% of the gap), and the largest 1.9 eV. Counting unstable charges too, 27 of 424 states fell by over 0.1 eV. This record's values include no such further random structures.", "To scale any error here, 0.1 eV is 4.6% of this crystal's gap in HSE06. The tests and other runs of ours that the methods' notes cite mostly used earlier builds of the programs."], "on r²SCAN": ["Aligned by the mean electrostatic potential, HSE06's valence-band top lies 0.21 eV below r²SCAN's, and its conduction-band bottom 0.07 eV above r²SCAN's, whose gap is 1.87 eV with the supercell's settings. Unless it is said below, a deep level stays put while those edges move, so its depth changes by that edge's shift.", "With r²SCAN, VASP also relaxed the states that are stable or nearly so in a larger supercell, of 96 atoms whose images lie 14.2 Å apart, and corrected them likewise. That changed their energies by −0.01 eV at +1 and −0.05 eV at −1. The results include those changes, while the structures are the first cell's. Any other charge takes the change of the nearest one that was repeated. Counting from the valence-band top, the first cell alone gave (+1/0) shallow, about 0.055 eV from the conduction-band bottom by a hydrogen-like model.", "The level (+1/0) is shallow: no deeper state of its electron was found by a search that began in PBEsol, and a hydrogen-like model with a calculated band mass of 0.51 free-electron masses binds it by roughly 0.055 eV. No negative state was found to be stable in the gap (though −1 misses by only 0.04 eV).", "At a charge of +1, it has 3 Al at 2.70 Å and 1 In at 2.84 Å, where As had 3 Al at 2.47 Å and 1 In at 2.61 Å.", "At a charge of −1 it or the atoms near it can rearrange, but the best such structure that was found misses being stable by 0.04 eV where it comes nearest: it has 3 Al at 2.67 Å, where As had 3 Al at 2.47 Å and 1 In at 2.61 Å (of which 1 In is now 3.68 Å away), and lies 0.3 Å off the site, and one In atom has moved 1.3 Å away from the defect's site.", "These energies put the crystal 11 meV per atom above its competing phases of other formulas, which is within the functional's error, so it is taken as level with them, which narrows the chemical potentials' range or fixes them.", "With the Fermi level less than 0.45 eV above the valence-band top its energy is below zero, so it would form until it had pushed the Fermi level back.", "The chemical potentials rest on energies at 0 K in r²SCAN, by our DFT code, of the elements, the host and any competing phases, each relaxed within its symmetry and searched for lower magnetic states in small cells. Those phases were picked from lists of known and predicted crystals by earlier calculations and learned potentials' estimates, so one may have been missed. Unmeasured cells that seem to be only the host with a little of the guest weren't counted.", "The formation energy depends only on the difference between the two chemical potentials, and other pairs may give the same."], "on HSE06": ["Our DFT code then relaxed the perfect cell and three of the defect's structures in HSE06, on the same lattice. The perfect cell's atoms moved by up to 0.01 Å, which gained 0.00 eV, and the defect's structures were given the same moves beforehand. The valence-band top and the gap of 2.15 eV are HSE06's by our DFT code for the crystal's own cell, whose atoms were relaxed likewise, but on a k-mesh and with its symmetry kept. That hardly changed the gap.", "At each structure's end our DFT code searched for a lower electronic state, with the net spin free. The atoms were held in that search, so it can miss a state that is lower only once they have moved. For the states that count it found none more than 0.03 eV lower.", "With r²SCAN, VASP also relaxed the states that are stable or nearly so in a larger supercell, of 96 atoms whose images lie 14.2 Å apart, and corrected them likewise. That changed their energies by −0.01 eV at +1 and −0.05 eV at −1. HSE06 wasn't run in that cell, and its energies at those charges are given the same changes. Any other charge takes the change of the nearest one that was repeated.", "As the Fermi level rises through the gap, the defect's charge goes from +1 to 0. (+1/0) is shallow: no deeper state of its electron was found, and a hydrogen-like model with a calculated band mass of 0.51 free-electron masses binds it by roughly 0.055 eV. No negative state was found to be stable in the gap (though −1 misses by only 0.04 eV).", "Counting from the valence-band top, the study from r²SCAN's energies, in the same gap, has (+1/0) shallow, about 0.055 eV from the conduction-band bottom by a hydrogen-like model.", "At a charge of +1, it has 3 Al at 2.69 Å and 1 In at 2.84 Å, where As had 3 Al at 2.47 Å and 1 In at 2.60 Å.", "At a charge of −1 it can rearrange, but the best such structure that was found misses being stable by 0.04 eV where it comes nearest: it has 3 Al at 2.67 Å, where As had 3 Al at 2.47 Å and 1 In at 2.60 Å (of which 1 In is now 3.64 Å away), and lies 0.3 Å off the site, and one In atom has moved 1.3 Å away from the defect's site.", "In HSE06 some of the charge is in a band at a charge of 0, so that state is left out.", "The defect's own relaxation in HSE06 gained 0.00 eV at +1 and 0.01 eV at −1.", "These further numbers aren't settled. A state at a charge of 0 isn't counted, since some of the charge is in a band. If it is counted, then by HSE06's own states, at +1, 0 and −1, (+1/0) lies 0.01 eV inside the conduction band. The energy of so spread an electron depends on the cell. At its one k-point, the perfect crystal's lowest empty level lies 0.40 eV above the conduction-band bottom, and the electron gains up to 0.11 eV by exchange with itself.", "A shallow level's depth isn't the hybrid's own, since the model takes the mass and permittivity that the study in r²SCAN used."], "on DD-RSH-CAM": ["Our DFT code then relaxed the perfect cell and three of the defect's structures in DD-RSH-CAM, on the same lattice. The perfect cell's atoms hardly moved. The valence-band top and the gap of 2.26 eV are DD-RSH-CAM's by our DFT code for the crystal's own cell, whose atoms were relaxed likewise, but on a k-mesh and with its symmetry kept. That hardly changed the gap. DD-RSH-CAM's share of exact exchange falls from 100% at short range to 11% at long range, which is the inverse of the crystal's electronic permittivity, and is half way between at 0.4 Å.", "At each structure's end our DFT code searched for a lower electronic state, with the net spin free. The atoms were held in that search, so it can miss a state that is lower only once they have moved. For the states that count it found none more than 0.03 eV lower.", "With r²SCAN, VASP also relaxed the states that are stable or nearly so in a larger supercell, of 96 atoms whose images lie 14.2 Å apart, and corrected them likewise. That changed their energies by −0.01 eV at +1 and −0.05 eV at −1. DD-RSH-CAM wasn't run in that cell, and its energies at those charges are given the same changes. Any other charge takes the change of the nearest one that was repeated.", "As the Fermi level rises through the gap, the defect's charge goes from +1 to −1. (+1/−1) lies 2.20 eV above the valence-band top and 0.06 eV below the conduction-band bottom. It takes more than one electron at once, but there the charge 0 lies 0.00 eV higher by a hydrogen-like estimate, so near that a negative U isn't shown.", "Counting from the valence-band top, the study from r²SCAN's energies, in HSE06's gap of 2.2 eV, has (+1/0) shallow, about 0.055 eV from the conduction-band bottom by a hydrogen-like model.", "At a charge of +1, it has 3 Al at 2.70 Å and 1 In at 2.84 Å, where As had 3 Al at 2.47 Å and 1 In at 2.61 Å. At a charge of −1, it has 3 Al at 2.66 Å, where As had 3 Al at 2.47 Å and 1 In at 2.61 Å (of which 1 In is now 3.60 Å away), and lies 0.3 Å off the site, and one In atom has moved 1.3 Å away from the defect's site.", "In DD-RSH-CAM some of the charge is in a band at a charge of 0, so that state is left out.", "The defect's own relaxation in DD-RSH-CAM gained 0.00 eV at +1 and 0.02 eV at −1.", "These further numbers aren't settled. A state at a charge of 0 isn't counted, since some of the charge is in a band. If it is counted, then by DD-RSH-CAM's own states, at +1, 0 and −1, (+1/0) lies 0.09 eV below the conduction-band bottom, and (0/−1) lies 0.03 eV below the conduction-band bottom. The energy of so spread an electron depends on the cell. At its one k-point, the perfect crystal's lowest empty level lies 0.38 eV above the conduction-band bottom, and the electron gains up to 0.20 eV by exchange with itself.", "A charge of 0 came out stable in r²SCAN, and here its energy is only an estimate, so the level that skips it may be false.", "The level (+1/−1) lies so near the conduction-band bottom that the charge −1 may not be stable."]}, "run_times": ["HSE06 single point, with a search for lower states, in our DFT code (48 atoms): 124 s on 8 vCPUs (AMD EPYC).", "HSE06 relaxation, with a search for lower states, in our DFT code, 4 runs (48 atoms): 80 to 431 s each on 8 vCPUs (AMD EPYC, Intel Xeon).", "HSE06 band edges of the host in our DFT code, 2 runs (8 atoms): 7 to 12 s each on 16 vCPUs (AMD EPYC).", "HSE06 relaxation of the host's own cell in our DFT code (8 atoms): 13 s on 8 vCPUs (AMD EPYC).", "DD-RSH-CAM single point, with a search for lower states, in our DFT code (48 atoms): 121 s on 8 vCPUs (AMD EPYC).", "DD-RSH-CAM relaxation, with a search for lower states, in our DFT code, 4 runs (48 atoms): 56 to 579 s each on 8 vCPUs (AMD EPYC, Intel Xeon).", "DD-RSH-CAM band edges of the host in our DFT code, 2 runs (8 atoms): 8 to 15 s each on 16 vCPUs (AMD EPYC).", "DD-RSH-CAM relaxation of the host's own cell in our DFT code (8 atoms): 19 s on 8 vCPUs (AMD EPYC).", "HSE06 single point of a reference in our DFT code, 2 runs (2 to 3 atoms): 22 to 28 s each on 8 vCPUs (AMD EPYC).", "r²SCAN single point, with a search for lower states, in our DFT code, 2 runs (48 atoms): 37 to 58 s each on 8 vCPUs (AMD EPYC, Intel Xeon).", "r²SCAN single point of a reference in our DFT code, 2 runs (2 to 3 atoms): 5 to 6 s each on 8 vCPUs (AMD EPYC)."]}